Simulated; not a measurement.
{"formula": "La4Zn2In", "space_group": "R-3m", "property": "magnetic ground state among collinear orders", "method": {"name": "r²SCAN", "program": "dft", "known_error": "On metals with no moment on V to Ni or in an f shell in our tests, it told rightly whether a magnet has a net moment or is an antiferromagnet in 4 of 7, gave moments to 7 of 18 that have no magnetic order, and made weak magnets' moments several times too large. Its competing phases and elements may have used any of our builds. Put on one zero, their energies agreed within 0.13 meV per atom in nine of ten, but about one magnetic run in fifty ended in another state."}, "notes": ["The moments are spins alone, and a site's is that within a sphere whose radius is about 0.4 of its atom's shortest bond.", "A label such as La1 counts that element's sites, in the structure's order."], "caution": "Some of these results are doubtful; see the notes after them.", "values": {"magnetic_order": "antiferromagnetic", "kind_of_order_is_decided_in_this_method": false, "net_moment_μB_per_formula_unit": 0.0, "site_moments_μB": {"La1": [0.18, -0.18], "La2": [0.05, -0.05]}, "list_of_orders": [{"order": "the ground state's order (spins opposed in all of the La1–La1 pairs at 6.85 Å)", "energy_meV_per_magnetic_atom": -1.7}, {"order": "no moments", "energy_meV_per_magnetic_atom": 0}]}, "structure": {"cell": {"a": 5.307, "c": 25.651}, "sites": [["La", "6c", 0, 0, 0.1336], ["La", "6c", 0, 0, 0.3857], ["Zn", "6c", 0, 0, 0.2562], ["In", "3a", 0, 0, 0]], "relaxed_in": "r²SCAN", "starting_structure": "a calculated one from the Alexandria database"}, "ground_state": {"method": "r²SCAN", "program": "dft", "energy_above_hull_meV_per_atom": 95}, "notes_on_the_results": {"notes": ["By their coarse meshes of k-points, the list's energies can be several meV off.", "The magnetic order is undecided, since the lowest states are too close to rank with confidence. The values are for one of them. Spins are parallel out to 6.36 Å, and opposed in all of the La1–La1 pairs at 6.85 Å and in none at 8.28 Å. The spins form (001) layers 1.7 to 6.9 Å apart, two up and two down. DFT often gives a metal weak moments that the real one lacks, so this one's may not be real.", "This is the lowest state found from nine collinear starts. The list's distances and energies, per magnetic atom, are from rougher runs with fewer k-points, on the structure relaxed from parallel spins. With the full k-points, and relaxed only where that promised a gain, this state lies 2.3 meV per magnetic atom below the state without moments. Relaxing this order promised next to no gain, so its structure is the one to which the parallel start relaxed. The atoms that count as magnetic here are half of the La."]}}